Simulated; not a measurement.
{"formula": "CaCuO2", "space_group": "Cmmm", "property": "a calculation that gave no result", "of": {"calculation": "a slab", "settings": {"faces": 3, "most_electrons": 3000, "hybrid_electrons": 1200, "states": true, "thickness": 12, "hybrid": true}, "face": "(1 3 0)", "cut": "2 of 2"}, "method": {"name": "a slab, for the crystal as relaxed in r²SCAN", "program": "dft"}, "notes": ["The remaining notes are on the crystal's structure and ground state.", "The crystal's relaxation began in space group P2_12_12 with 16 atoms in the primitive cell, and ended within 0.03 Å of the higher symmetry of space group Cmmm.", "A real form can lie above another if it is made at high pressure or temperature. DFT can also misrank two forms, as r²SCAN puts rutile above anatase, and hcp Co above bcc.", "r²SCAN can choose the wrong magnetic order, or give one to a crystal that really has none."], "caution": "The crystal's structure or ground state is in some doubt; see the notes after the results.", "structure": {"cell": {"a": 5.408, "b": 11.029, "c": 3.143}, "sites": [["Ca", "4i", 0, 0.1357, 0], ["Cu", "4j", 0, 0.3775, 0.5], ["O", "4f", 0.25, 0.25, 0.5], ["O", "4h", 0.2461, 0, 0.5]], "relaxed_in": "r²SCAN", "starting_structure": "a calculated one from the Materials Project"}, "ground_state": {"method": "r²SCAN", "program": "dft", "energy_above_hull_meV_per_atom": 57, "magnetic_order": "antiferromagnetic"}, "notes_on_the_results": {"notes": ["The slab of (1 3 0) gave no values. A run needed more time or memory than it was given.", "The remaining notes are on the crystal's structure and ground state.", "Another structure of this formula, one from the Materials Project in space group P4/mmm, lies 49 meV per atom below the crystal.", "Without a U, the gap in r²SCAN of a compound with moments on an open d shell can be several times too narrow."]}, "run_times": {"this_calculation": ["The learned potential PET-OMat, first guess at the structure, which DFT may not use (32 atoms): 9 s on 4 vCPUs (Intel Xeon).", "The learned potential PET-OMat, screening and relaxations of candidate slabs, 6 runs: from 7 s (at most 96 atoms) to 6.9 min (at most 96 atoms, 8 faces) on 16 vCPUs, summing to 18 min.", "r²SCAN single point, 6 runs (spin-polarised, cell with vacuum): from 4.2 min (192 atoms, 9 k-points) to 25 min (192 atoms, 27 k-points) on 32 vCPUs, summing to 69 min.", "r²SCAN single point, 10 runs (spin-polarised): from 17 s (32 atoms, 108 k-points) to 4.4 min (192 atoms, 9 k-points, cell with vacuum) on 16 vCPUs (AMD EPYC), summing to 14 min.", "r²SCAN relaxation in a fixed cell, 7 runs (spin-polarised, cell with vacuum): from 45 s (64 atoms, 10 k-points, 5 steps) to 11 min (128 atoms, 8 k-points, 6 steps) on 16 vCPUs (AMD EPYC), summing to 37 min.", "r²SCAN relaxation in a fixed cell, 2 runs (12 k-points, spin-polarised, cell with vacuum, 5 steps): 6.5 min (128 atoms) and 12 min (192 atoms) on 32 vCPUs (AMD EPYC).", "r²SCAN single point with band energies, 2 runs (192 atoms, spin-polarised, cell with vacuum): 14 min (9 k-points, bands at 14 k-points) and 44 min (27 k-points, bands at 10 k-points) on 32 vCPUs.", "r²SCAN single point with band energies, 2 runs (spin-polarised, cell with vacuum): 3.4 min (96 atoms, 18 k-points, bands at 18 k-points) and 12 min (192 atoms, 9 k-points, bands at 14 k-points) on 16 vCPUs (AMD EPYC).", "r²SCAN single point with band energies, 2 runs (16 atoms, bands at 1 k-point, spin-polarised): 10 s (48 k-points) and 16 s (135 k-points) on 4 vCPUs (AMD EPYC).", "HSE06 single point with band energies (16 atoms, 48 k-points, bands at 6 k-points, spin-polarised): 42 s on 16 vCPUs (AMD EPYC).", "HSE06 single point, unfinished (64 atoms, 6 k-points, spin-polarised, cell with vacuum): 13 h on 16 vCPUs (AMD EPYC).", "r²SCAN relaxation in a fixed cell, unfinished (128 atoms, 8 k-points, spin-polarised, cell with vacuum): 11 h on 16 vCPUs (AMD EPYC).", "Together these used 472 vCPU-hours."]}}